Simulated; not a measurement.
{"formula": "AlRuF6", "space_group": "R-3", "property": "infrared spectrum", "method": {"name": "r²SCAN, from the harmonic vibrations at Γ and the Born charges, with those charges from Berry phases, and with the electronic permittivity in HSE06", "program": "dft", "known_error": "In our tests of r²SCAN on 200 measured infrared and Raman lines of 41 crystals, half of the frequencies were within 1.6% and nine in ten within 7%, soft ones worst, but no intensity was compared with a measurement; none of those tests was on a magnet."}, "notes": ["In our tests HSE06's electronic permittivity was 5% below the measured one in MnO, and 7 to 25% below PBEsol+U's in four oxides.", "By symmetry, the optical modes are 3Ag + 3Eg, seen in Raman spectra alone; and 4Au + 4Eu, seen in infrared spectra alone.", "Only a few kinds of bond are examined in naming a mode's motion, so it may also stretch others.", "The lines are at their harmonic, transverse frequencies. Stability away from Γ wasn't calculated. Intensities are areas, averaged over directions and for a mole of the formula as it's written. A relative one has the largest as 100, and is null where symmetry forbids the line. Brackets give the direction of the field that is absorbed. Only the main shares of the kinetic energy are given.", "The remaining notes are on the crystal's structure and ground state.", "r²SCAN can choose the wrong magnetic order, or give one to a crystal that really has none."], "caution": "The crystal's structure or ground state is in some doubt; see the notes after the results.", "structure": {"cell": {"a": 4.91, "c": 13.132}, "sites": [["Al", "3a", 0, 0, 0], ["Ru", "3b", 0, 0, 0.5], ["F", "18f", 0.0201, 0.3787, 0.7456]], "relaxed_in": "r²SCAN", "starting_structure": "a calculated one from the Alexandria database"}, "values": {"infrared_active_lines": 8, "strongest_line_cm-1": 579, "its_intensity_km_per_mol": 1433, "total_intensity_km_per_mol": 3108, "highest_polar_longitudinal_frequency_cm-1": 745, "lines": [{"frequency_cm-1": 156, "symmetry": "Eg", "relative_intensity": null, "raman_active": true, "kinetic_energy": "F 100%"}, {"frequency_cm-1": 217, "symmetry": "Eu (⊥ c)", "relative_intensity": 3, "raman_active": false, "kinetic_energy": "F 94%"}, {"frequency_cm-1": 245, "symmetry": "Au (∥ c)", "relative_intensity": 4, "raman_active": false, "kinetic_energy": "F 70%, Ru 30%"}, {"frequency_cm-1": 255, "symmetry": "Ag", "relative_intensity": null, "raman_active": true, "kinetic_energy": "F 100%"}, {"frequency_cm-1": 309, "symmetry": "Eu (⊥ c)", "relative_intensity": 13, "raman_active": false, "kinetic_energy": "F 50%, Ru 30%, Al 19%"}, {"frequency_cm-1": 310, "symmetry": "Ag", "relative_intensity": null, "raman_active": true, "kinetic_energy": "F 100%"}, {"frequency_cm-1": 321, "symmetry": "Au (∥ c)", "relative_intensity": 11, "raman_active": false, "kinetic_energy": "F 82%, Al 16%"}, {"frequency_cm-1": 333, "symmetry": "Eg", "relative_intensity": null, "raman_active": true, "kinetic_energy": "F 100%"}, {"frequency_cm-1": 421, "symmetry": "Eg", "relative_intensity": null, "raman_active": true, "kinetic_energy": "F 100%"}, {"frequency_cm-1": 467, "symmetry": "Au (∥ c)", "relative_intensity": 0, "raman_active": false, "kinetic_energy": "Al 44%, F 33%, Ru 24%"}, {"frequency_cm-1": 478, "symmetry": "Eu (⊥ c)", "relative_intensity": 23, "raman_active": false, "kinetic_energy": "Al 48%, F 33%, Ru 19%"}, {"frequency_cm-1": 570, "symmetry": "Au (∥ c)", "relative_intensity": 63, "raman_active": false, "kinetic_energy": "F 69%, Al 29%", "motion": "stretches Al–F"}, {"frequency_cm-1": 579, "symmetry": "Eu (⊥ c)", "relative_intensity": 100, "raman_active": false, "kinetic_energy": "F 75%, Al 21%", "motion": "stretches Al–F"}, {"frequency_cm-1": 659, "symmetry": "Ag", "relative_intensity": null, "raman_active": true, "kinetic_energy": "F 100%", "motion": "stretches Al–F"}]}, "ground_state": {"method": "r²SCAN", "program": "dft", "energy_above_hull_meV_per_atom": 43, "magnetic_order": "ferromagnetic", "kind_of_order_is_decided_in_this_method": false}, "notes_on_the_results": {"notes": ["The Born charges, as means over directions and each element's atoms, are 3.44 for Al, 3.08 for Ru and −1.09 for F. A line's dipole needn't follow from the mean Born charges, since their principal values run from −2.03 to −0.59 for F.", "The remaining notes are on the crystal's structure and ground state.", "The magnetic order is undecided, since the lowest states are too close to rank with confidence.", "Without a U, the gap in r²SCAN of a compound with moments on an open d shell can be several times too narrow.", "The ground state leaves out spin–orbit coupling, which is strong on Ru, and can change or remove the moments, and with them the order and any gap."]}, "run_times": {"this_property": ["r²SCAN finite-difference Γ-point phonons with their ground state (8 atoms, 320 k-points, spin-polarised): 2.0 min on 16 vCPUs (Intel Xeon).", "r²SCAN single point with Berry-phase polarisation (8 atoms, 8×8×8 k-mesh, spin-polarised): 16 s on 4 vCPUs (Intel Xeon).", "r²SCAN single point with Berry-phase polarisation, 8 runs (8 atoms, 8×8×8 k-mesh, spin-polarised): 17 to 45 s each on 16 vCPUs, summing to 4.0 min.", "HSE06 single point (8 atoms, 98 k-points, spin-polarised): 8 s on 16 vCPUs (AMD EPYC).", "HSE06 DFPT permittivity and Born charges with their ground state (8 atoms, 98 k-points, further k-points of its own for the field's response, spin-polarised): 2.0 min on 16 vCPUs (Intel Xeon).", "Together these used 2.2 vCPU-hours."]}}